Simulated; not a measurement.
{"formula": "C22H12N4", "space_group": "P-1", "property": "electric field gradients and quadrupole couplings", "method": {"name": "r²SCAN+rVV10", "program": "dft", "known_error": "In our tests on 74 crystals, 83 quadrupole couplings of various elements lay typically 10% from the measured ones, and within 25% four times in five, though small ones can be far off."}, "notes": ["The gradients are for atoms at rest. Vzz is the tensor's principal value of largest size. A coupling is the size of eQVzz/h, for the isotope's tabulated quadrupole moment Q (Stone, IAEA, INDC(NDS)-0833, 2021). A site's number counts its element's sites in the structure's order.", "Our tests had no ²H, and no ¹⁴N in a molecule. Where water or a CH₃, NH₃ or NH₄ group turns, a measured coupling is an average, and can be far smaller."], "caution": "The crystal's structure or ground state is in some doubt; see the notes after the results.", "values": {"sites": {"C1": {"Vzz_1e21_V_per_m2": 2.9, "asymmetry": 0.09}, "C2": {"Vzz_1e21_V_per_m2": 2.92, "asymmetry": 0.27}, "C3": {"Vzz_1e21_V_per_m2": 2.94, "asymmetry": 0.25}, "C4": {"Vzz_1e21_V_per_m2": 3.03, "asymmetry": 0.16}, "C5": {"Vzz_1e21_V_per_m2": 3.04, "asymmetry": 0.17}, "C6": {"Vzz_1e21_V_per_m2": -3.24, "asymmetry": 0.04}, "C7": {"Vzz_1e21_V_per_m2": 1.2, "asymmetry": 0.59}, "C8": {"Vzz_1e21_V_per_m2": -3.14, "asymmetry": 0.07}, "C9": {"Vzz_1e21_V_per_m2": 3.38, "asymmetry": 0.47}, "C10": {"Vzz_1e21_V_per_m2": 3.71, "asymmetry": 0.23}, "C11": {"Vzz_1e21_V_per_m2": 3.07, "asymmetry": 0.47}, "H1": {"Vzz_1e21_V_per_m2": 2.88, "asymmetry": 0.06, "isotope": "2H", "quadrupole_coupling_size_MHz": 0.199, "highest_NQR_line_MHz": 0.152}, "H2": {"Vzz_1e21_V_per_m2": 2.85, "asymmetry": 0.07, "isotope": "2H", "quadrupole_coupling_size_MHz": 0.197, "highest_NQR_line_MHz": 0.151}, "H3": {"Vzz_1e21_V_per_m2": 2.87, "asymmetry": 0.05, "isotope": "2H", "quadrupole_coupling_size_MHz": 0.198, "highest_NQR_line_MHz": 0.151}, "H4": {"Vzz_1e21_V_per_m2": 2.94, "asymmetry": 0.06, "isotope": "2H", "quadrupole_coupling_size_MHz": 0.203, "highest_NQR_line_MHz": 0.155}, "H5": {"Vzz_1e21_V_per_m2": 2.8, "asymmetry": 0.07, "isotope": "2H", "quadrupole_coupling_size_MHz": 0.193, "highest_NQR_line_MHz": 0.148}, "H6": {"Vzz_1e21_V_per_m2": 2.83, "asymmetry": 0.07, "isotope": "2H", "quadrupole_coupling_size_MHz": 0.195, "highest_NQR_line_MHz": 0.15}, "N1": {"Vzz_1e21_V_per_m2": -8.24, "asymmetry": 0.14, "Vzz_axis": "towards a neighbouring C", "isotope": "14N", "quadrupole_coupling_size_MHz": 4.07, "highest_NQR_line_MHz": 3.19}, "N2": {"Vzz_1e21_V_per_m2": -8.26, "asymmetry": 0.17, "Vzz_axis": "along b (towards a neighbouring C)", "isotope": "14N", "quadrupole_coupling_size_MHz": 4.08, "highest_NQR_line_MHz": 3.23}}}, "structure": {"cell": {"a": 7.247, "b": 7.76, "c": 8.064, "alpha": 84.72, "beta": 79.99, "gamma": 61.5}, "sites": [["C", "2i", 0.0041, 0.446, 0.4311], ["C", "2i", 0.0379, 0.715, 0.5348], ["C", "2i", 0.0518, 0.5041, 0.2647], ["C", "2i", 0.085, 0.7674, 0.372], ["C", "2i", 0.0907, 0.6618, 0.2362], ["C", "2i", 0.3049, 0.9452, 0.9512], ["C", "2i", 0.386, 0.8386, 0.7994], ["C", "2i", 0.3908, 0.6535, 0.8077], ["C", "2i", 0.4392, 0.1051, 0.6504], ["C", "2i", 0.4461, 0.9171, 0.6507], ["C", "2i", 0.4893, 0.1855, 0.505], ["H", "2i", 0.0312, 0.7954, 0.6406], ["H", "2i", 0.0577, 0.4215, 0.1607], ["H", "2i", 0.1208, 0.8886, 0.3461], ["H", "2i", 0.1281, 0.7045, 0.1084], ["H", "2i", 0.3935, 0.1835, 0.7671], ["H", "2i", 0.4832, 0.3277, 0.5062], ["N", "2i", 0.2327, 0.0353, 0.0741], ["N", "2i", 0.3911, 0.5035, 0.8181]], "relaxed_in": "r²SCAN+rVV10", "starting_structure": "a measured one from the Crystallography Open Database"}, "ground_state": {"method": "r²SCAN+rVV10", "program": "dft", "energy_above_hull_meV_per_atom": 319, "magnetic_order": "none"}, "notes_on_the_results": {"notes": ["By Löwdin's projections, N1's p orbital along the axis of Vzz holds 1.49 electrons, and the two across it 1.09 each on average; N2's p orbital along the axis of Vzz holds 1.49 electrons, and the two across it 1.09 each on average. These counts move charge from anions to cations, so they compare only between sites with like neighbours, and to about 0.03 electron. In our tests such counts followed large changes of a gradient, but not always those of about 10%.", "The remaining notes are on the crystal's structure and ground state.", "In our tests on crystals of molecules, so narrow a gap in r²SCAN+rVV10 was typically 25 to 40% narrower than HSE06's, which may itself be too narrow."]}, "run_times": {"this_property": ["r²SCAN+rVV10 single point with electric field gradients (38 atoms, 120 k-points): 17 s on 16 vCPUs (AMD EPYC).", "r²SCAN+rVV10 single point (38 atoms, 120 k-points): 24 s on 16 vCPUs (AMD EPYC).", "Together these used 11 vCPU-minutes."]}}